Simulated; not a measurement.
{"formula": "Cs3RbCd2F9", "space_group": "P-3m1", "property": "relaxed structure and formation energy", "method": {"name": "r²SCAN", "program": "dft", "known_error": "On oxides and halides in our tests, it missed measured formation enthalpies by 0.07 eV per atom and volumes by 1% on average. Its competing phases and elements may have used any of our builds. Put on one zero, their energies agreed within 0.13 meV per atom in nine of ten, but about one magnetic run in fifty ended in another state."}, "notes": ["A learned potential took the relaxation's first steps, and DFT finished it. No distortion of lower symmetry was looked for, except any that an order of spins or orbitals brings, so the crystal may be unstable against one.", "The hull is built from a list of measured and predicted phases of these elements, in the same method. Most of those were relaxed by a learned potential and then loosely by DFT, which in a few left the potential's cell as it was.", "The states at the Fermi level are averaged over about 0.1 eV.", "A label such as Cs1 counts that element's sites, in the structure's order.", "The formation energy is relative to bcc Cs, bcc Rb, hcp Cd and F₂ molecules.", "Our list of phases has no other structure of this formula, so none was compared.", "Without a U, r²SCAN can turn an insulating oxide or halide with moments into a metal.", "r²SCAN can give a metal moments that are too large, or that the real one lacks, and can choose the wrong order."], "caution": "Some of these results are doubtful; see the notes after them.", "structure": {"cell": {"a": 6.514, "c": 8.153}, "sites": [["Cs", "1a", 0, 0, 0], ["Cs", "2d", "1/3", "2/3", 0.3406], ["Rb", "1b", 0, 0, 0.5], ["Cd", "2d", "1/3", "2/3", 0.8544], ["F", "3e", 0.5, 0, 0], ["F", "6i", 0.1801, 0.8199, 0.7006]], "relaxed_in": "r²SCAN", "before_relaxation": {"source": "a calculated one from the Alexandria database", "space_group": "P-3m1", "cell": {"a": 6.642, "c": 8.307}, "sites": [["Cs", "1a", 0, 0, 0], ["Cs", "2d", "1/3", "2/3", 0.337], ["Rb", "1b", 0, 0, 0.5], ["Cd", "2d", "1/3", "2/3", 0.852], ["F", "3e", 0.5, 0, 0], ["F", "6i", 0.1794, 0.8206, 0.6994]]}}, "values": {"formation_energy_eV_per_atom": -2.597, "energy_above_hull_meV_per_atom": 20, "cohesive_energy_eV_per_atom": 3.45, "band_gap_eV": 0.0, "states_at_fermi_level_per_eV_per_atom": 0.28, "unenhanced_sommerfeld_coefficient_mJ_per_K2_per_mol_of_atoms": 0.65, "density_g_per_cm3": 4.88, "volume_Å3_per_atom": 19.98, "magnetic_order": "ferromagnetic", "kind_of_order_is_decided_in_this_method": false, "net_moment_μB_per_formula_unit": 1.0, "dimensions_of_bonding": 3, "is_polar": false, "nearest_neighbours_Å": {"Cd–F": 2.14, "Rb–F": 2.61, "Cs–F": 3.18}, "neighbours": {"Cs1": "12 F (6 at 3.18 and 6 at 3.26 Å) [CsF₁₂ cuboctahedron]", "Cs2": "12 F (6 at 3.28, 3 at 3.35 and 3 at 3.41 Å) [CsF₁₂ cuboctahedron]", "Rb": "6 F at 2.61 Å [RbF₆ octahedron, angles 85 to 95°]", "Cd": "6 F (3 at 2.14 and 3 at 2.22 Å) [CdF₆ octahedron]", "F1": "2 Cd at 2.22 Å (180° apart) and 4 Cs (2 at 3.26 and 2 at 3.35 Å)", "F2": "1 Cd at 2.14 Å, 1 Rb at 2.61 Å and 4 Cs (1 at 3.18, 2 at 3.28 and 1 at 3.41 Å)"}, "shortest_distances_of_other_pairs_Å": {"Cs–Cd": 3.94, "Cs–Rb": 3.98}, "lowest_mixture_of_other_formulas": [{"formula": "Cs3Cd2F7", "space_group": "I4/mmm", "share_of_atoms": 0.8, "formation_energy_eV_per_atom": -2.761, "structure_is_from": "OQMD"}, {"formula": "RbF2", "space_group": "I4/mmm", "share_of_atoms": 0.2, "formation_energy_eV_per_atom": -2.038, "structure_is_from": "Alexandria"}], "energy_above_that_mixture_meV_per_atom": 20}, "notes_on_the_results": {"notes": ["Through its 6 F, Cd shares corners with 3 Cd (Cd–F–Cd 180°). That count leaves out Cs and Rb.", "The magnetic order is undecided, since a rougher run with opposed spins, which are slight within the atomic spheres, ended near or below parallel spins and wasn't followed up.", "Its Fermi level lies about 0.2 eV below a gap of about 5.0 eV, with 1 hole between them for every 15 atoms."]}, "run_times": {"relaxation_and_ground_state": ["The learned potential PET-MAD, first guess at the structure, which DFT may not use (15 atoms): 13 s on 4 vCPUs (AMD EPYC).", "r²SCAN single point, 5 runs (15 atoms): from 8 s (36 k-points, spin-polarised) to 20 s (100 k-points, spin-polarised, light settings) on 4 vCPUs, summing to 70 s.", "r²SCAN single point, 7 runs: from 8 s (15 atoms, 144 k-points, spin-polarised, light settings) to 25 s (30 atoms, 72 k-points, spin-polarised, light settings) on 16 vCPUs, summing to 1.7 min.", "r²SCAN relaxation (15 atoms, 144 k-points, spin-polarised, 5 steps): 17 s on 16 vCPUs (Intel Xeon).", "r²SCAN single point with band energies, 3 runs (15 atoms, 384 k-points, spin-polarised): from 8 s (bands at 11 k-points) to 31 s (bands at 104 k-points) on 16 vCPUs, summing to 54 s.", "Together these used 52 vCPU-minutes."]}}